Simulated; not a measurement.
{"series": "Mo(CO)6* + O* → Mo(CO)5* + CO2* on Mo(110)", "what_changes": "the layer that covers the face", "about": "These values are gathered from the members' own records, and the series may have further members that aren't given here. A pair of members is compared in the methods that have both. The methods disagree on it if two put it in opposite orders, each by more than any stated margin, and it's otherwise too close to tell if one is within that margin. Signs are counted likewise. A percentage is null where the mean size is within the margin. Agreement between methods doesn't show that they're right.", "quantities": [{"quantity": "the top above the reactants, in eV", "methods_and_checks": ["Plane-wave PAW DFT. rev-vdW-DF2 made the structures and vibrations, from starts that learned potentials proposed, and r²SCAN+rVV10, optB88-vdW and RPBE are single points on those structures. optB88-vdW is close kin to rev-vdW-DF2, so their agreement shows little. RPBE has no dispersion, so it binds large fragments too weakly, to the slab and to each other. A star marks what is adsorbed. Energies are electronic, with no zero-point energy unless they say so. PET-MAD ran with D3 dispersion. A covered cell keeps its whole layer, and no barrier to getting through that is counted. Against 15 barriers of small molecules on Ru, Rh, Ir and NiAl, derived from measurements (three are those of functionals that match molecular beams, one of them RPBE), the mean absolute error was 0.41 eV (46% of the mean size) in rev-vdW-DF2, 0.50 (55%) in r²SCAN+rVV10, 0.35 (39%) in optB88-vdW and 0.16 (18%) in RPBE. On average rev-vdW-DF2 put the 7 from the gas 0.56 eV (77%) too low, the 5 splittings on the surface 0.29 eV (31%) too low and the 3 recombinations 0.28 eV (22%) too high. In rev-vdW-DF2, 29 differences between them of over 0.2 eV (0.87 on average) were 58% off, and 86% had the right sign. So rev-vdW-DF2 missed our pass mark (0.2 eV and 25%, with differences under 50% off and 85% right in sign). RPBE met it. Trends between faces are barely tested. No measured case had a halogen, a precursor or a large ligand, or was on Mo or a silicide. That check is of clean faces. Among spectators only two values were checked, water's binding among O on Ru and CO's barrier to burning among O on Rh (with 0.44 of a layer, against the measured 0.5), and the mean absolute error was 0.18 eV (20% of the mean size) in rev-vdW-DF2, 0.33 (37%) in r²SCAN+rVV10, 0.18 (21%) in optB88-vdW and 0.27 (30%) in RPBE. These are too few for a pass."], "members": [{"member": "none", "rev-vdW-DF2": 1.72, "r²SCAN+rVV10": 1.87, "optB88-vdW": 1.68, "RPBE": 1.51}, {"member": "O*, 8 in the cell, or 4.6 a nm²", "note": "Its own record lists doubts.", "rev-vdW-DF2": 1.9, "r²SCAN+rVV10": 1.95, "optB88-vdW": 1.94, "RPBE": 2.08}, {"member": "O*, 16 in the cell, or 9.1 a nm²", "note": "Its own record lists doubts.", "r²SCAN+rVV10": 2.58, "optB88-vdW": 2.33, "RPBE": 2.69}]}]}